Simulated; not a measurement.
{"formula": "HfTi3Ga4", "space_group": "Pmma", "property": "magnetic ground state among collinear orders", "method": {"name": "r²SCAN", "program": "dft", "known_error": "On metals with no moment on V to Ni or in an f shell in our tests, it told rightly whether a magnet has a net moment or is an antiferromagnet in 4 of 7, gave moments to 7 of 18 that have no magnetic order, and made weak magnets' moments several times too large. Its competing phases and elements may have used any of our builds. Put on one zero, their energies agreed within 0.13 meV per atom in nine of ten, but about one magnetic run in fifty ended in another state."}, "notes": ["The moments are spins alone, and a site's is that within a sphere whose radius is about 0.4 of its atom's shortest bond.", "A label such as Ti1 counts that element's sites, in the structure's order.", "The values with spin–orbit coupling rest on a further run, with no atom moved and the spins started along c. All the others leave it out.", "r²SCAN can give a metal moments that are too large, or that the real one lacks, and can choose the wrong order."], "caution": "Some of these results are doubtful; see the notes after them.", "structure": {"cell": {"a": 9.249, "b": 5.758, "c": 4.879}, "sites": [["Hf", "2a", 0, 0, 0], ["Ti", "2b", 0, 0.5, 0], ["Ti", "2e", 0.25, 0, 0.3443], ["Ti", "2f", 0.25, 0.5, 0.3257], ["Ga", "4h", 0, 0.2603, 0.5], ["Ga", "4k", 0.25, 0.2585, 0.8361]], "relaxed_in": "r²SCAN", "starting_structure": "a calculated one from the Alexandria database"}, "values": {"magnetic_order": "antiferromagnetic", "kind_of_order_is_decided_in_this_method": true, "net_moment_μB_per_formula_unit": 0.0, "site_moments_μB": {"Ti1": [0.66, -0.66], "Ti2": [0.62, -0.62], "Ti3": [0.48, -0.48]}, "with_spin_orbit": {"sizes_of_spin_moments_μB": {"Ti": {"from": 0.49, "to": 0.67}}}, "without_it_on_the_same_k_points": {"sizes_of_spin_moments_μB": {"Ti": {"from": 0.49, "to": 0.67}}}, "list_of_orders": [{"order": "the ground state's order (spins opposed in half of the Ti2–Ti3 pairs at 2.88 Å, all of the Ti1–Ti3 pairs at 4.00 Å and half of the Ti2–Ti2 pairs at 4.85 Å)", "energy_meV_per_magnetic_atom": -10.6}, {"order": "spins opposed in half of the Ti2–Ti2 pairs at 4.85 Å (0.7 μB on only 1/3 of the Ti)", "energy_meV_per_magnetic_atom": -7.5}, {"order": "spins opposed in all of the Ti2–Ti3 pairs at 2.88 Å and half of the Ti2–Ti2 pairs at 4.85 Å (0.5 μB on only 2/3 of the Ti)", "energy_meV_per_magnetic_atom": -7.2}, {"order": "parallel spins (0.2 μB on only 2/3 of the Ti)", "energy_meV_per_magnetic_atom": 0}]}, "ground_state": {"method": "r²SCAN", "program": "dft", "energy_above_hull_meV_per_atom": 88}, "notes_on_the_results": {"notes": ["By their coarse meshes of k-points, the list's energies can be several meV off.", "Spins are parallel out to 2.81 Å, and opposed in half of the Ti2–Ti3 pairs at 2.88 Å and in all of the Ti1–Ti3 pairs at 4.02 Å.", "This is the lowest state found from 19 collinear starts. The list's distances and energies, per Ti, are from rougher runs with fewer k-points, on the structure relaxed from parallel spins. With the two compared states relaxed and with the full k-points, this state lies 14.0 meV per Ti below parallel spins. The list leaves out further states, from −7.1 up.", "In its magnetic order, a distortion strains the crystal by up to 0.5% and shifts atoms by up to 0.06 Å, which is averaged out in the structure that is given."]}}